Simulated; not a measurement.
{"formula": "Ag2InF6", "space_group": "P4_2/mnm", "property": "orbital make-up of the electronic states", "method": {"name": "r²SCAN, with Löwdin's projections of the states", "program": "our DFT code", "known_error": "In our tests on 61 crystals, our DFT code and VASP agreed within 0.05 eV on a centre and 1 point on a share nine times in ten, but another choice of orbitals often changes a share by 10 to 60% of itself, and typically moves a centre by 0.1 eV, or by 0.3 for an early metal's d and 0.7 for a metal's p."}, "notes": ["Our DFT code projects the states on free atoms' orbitals, made orthogonal by Löwdin's method, and our own script averages over energy, so counts and shares are approximate.", "A shell's centre is the mean energy of the middle 80% of its filled states, over all its element's atoms, and its marks are the means around their 10% and 90% points. Its count includes its share of the bonds, so a formally empty shell has one too.", "What a shell has below the lowest energy that is counted, as in the 2s bands of N, O and F, is left out, so its count can be short.", "Energies are from the Fermi level, and states are counted down to −12 eV, or −17 for In 5s. A shell may have gaps between its marks, so its centre is a mean and needn't be a level. Weight in a distant band can pull a mark far out, and the centre too.", "Densities of states are of both spins, and are converged to about 5%, except beside narrow peaks and in dips. Those at the Fermi level are averaged over about 0.1 eV, so beside a steep edge they take in its tail.", "The rest of the states lies in shells that aren't named, such as most elements' outer s, or in no orbital, as between the atoms. Most metals' empty p shells aren't projected on, so their neighbours' counts and shares take in part of that weight.", "These states are calculated without spin–orbit coupling, which would split In 5p.", "The remaining notes are on the crystal's structure and ground state.", "Without a U, r²SCAN can turn an insulating oxide or halide with moments into a metal.", "r²SCAN can give a metal moments that are too large, or that the real one lacks, and can choose the wrong order."], "structure": {"cell": {"a": 5.043, "c": 10.711}, "sites": [["Ag", "4e", 0, 0, 0.3343], ["In", "2a", 0, 0, 0], ["F", "4f", 0.2874, 0.2874, 0], ["F", "8j", 0.308, 0.308, 0.3498]], "relaxed_in": "r²SCAN", "starting_structure": "a calculated one from the Alexandria database"}, "values": {"filled_shells": {"Ag 4d": {"electrons_per_atom": 9.6, "centre_eV": -1.83, "lower_mark_eV": -4.4, "upper_mark_eV": -0.6}, "In 5s": {"electrons_per_atom": 0.4, "centre_eV": -6.45, "lower_mark_eV": -6.7, "upper_mark_eV": -3.6}, "In 5p": {"electrons_per_atom": 0.5, "centre_eV": -4.82, "lower_mark_eV": -5.7, "upper_mark_eV": -2.2}, "F 2p": {"electrons_per_atom": 5.6, "centre_eV": -3.96, "lower_mark_eV": -5.5, "upper_mark_eV": -2.2}}, "states_at_the_fermi_level_per_eV_per_atom": 0.32, "mean_states_per_eV_per_atom_in_ranges_from_the_fermi_level": {"−1.5 to 0 eV": 0.61, "−0.3 to 0 eV": 0.3, "0 to 0.3 eV": 0.36, "0 to 1.5 eV": 0.074}, "shares_at_the_fermi_level_percent": {"Ag 4d": 70, "F 2p": 27, "In 5p": 1, "the rest": 3}, "states_at_the_fermi_level_per_eV_per_atom_of_its_element": {"Ag 4d": 1.01, "In 5s": 0.009, "In 5p": 0.015, "F 2p": 0.13}}, "ground_state": {"method": "r²SCAN", "program": "our DFT code", "energy_above_hull_meV_per_atom": 27, "magnetic_order": "ferromagnetic"}, "notes_on_the_results": {"notes": ["Within 1.5 eV of the Fermi level the density of states, per eV and atom and averaged over about 0.1 eV, is highest (1.78) at the lower end of that range. Within 1.5 eV of the Fermi level it is lowest (0.000) at +1.25 eV."]}, "run_times": {"this_property": ["Our DFT code, r²SCAN single point with density of states (18 atoms, 196 k-points, 1,014-point k-mesh for the density of states, spin-polarised): 52 s on 16 vCPUs (AMD EPYC)."]}}